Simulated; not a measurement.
{"formula": "Li6WN4", "space_group": "P4_2/nmc", "property": "Seebeck coefficient against doping and temperature", "of": {"carriers": "electrons"}, "method": {"name": "Boltzmann equation at a constant relaxation time, on r²SCAN's bands with spin–orbit coupling", "program": "The DFT code and BoltzTraP2 26.3.1", "known_error": "In our only tests with gaps over 1 eV in r²SCAN, on three oxides and TiCoSb, whose gaps reach 2.2 eV, it fell short of all 14 measured coefficients, typically by a third."}, "notes": ["BoltzTraP2 interpolated the bands from 101 k-points that symmetry leaves distinct, and misses further points near the edges by about 1 meV.", "Each mass is that of one parabolic band with as many electrons and the same conductivity or Seebeck coefficient.", "The values without an axis are for grains of all orientations side by side.", "While one sign of carrier conducts, the coefficient depends on how the relaxation time changes with energy, and not on its length. The second set of values has scattering in proportion to the density of states, which in doped crystals missed measurements by more, nearly always falling short, and sometimes had the wrong sign.", "Doping only moves the Fermi level in the static crystal's bands, which is crude at 10²¹ per cm³. Phonon drag and polarons are left out, and whether the crystal can be so doped or so heated isn't calculated.", "The remaining notes are on the crystal's structure and ground state.", "The gap in r²SCAN is typically 20 to 30% too narrow, by our tests."], "values": {"net_doping_per_cm3": [1e+18, 1e+19, 1e+20, 1e+21], "seebeck_coefficient_microvolt_per_K": {"300 K": [-640, -442, -249, -98], "600 K": [-742, -544, -348, -169], "900 K": [-792, -594, -396, -205]}, "seebeck_coefficient_with_scattering_by_density_of_states_microvolt_per_K": {"300 K": [-579, -382, -192, -49], "600 K": [-675, -477, -282, -109], "900 K": [-732, -534, -337, -152]}, "seebeck_coefficient_by_axis_microvolt_per_K": {"a": {"300 K": [-645, -448, -256, -105], "600 K": [-750, -552, -356, -175], "900 K": [-798, -599, -401, -208]}, "c": {"300 K": [-624, -426, -231, -71], "600 K": [-714, -515, -319, -143], "900 K": [-770, -572, -375, -188]}}, "conductivity_over_relaxation_time_1e18_per_ohm_m_s": {"300 K": [0.013, 0.13, 1.3, 11], "600 K": [0.011, 0.11, 1.1, 10], "900 K": [0.0097, 0.097, 0.97, 9.1]}, "conductivity_over_relaxation_time_by_axis_1e18_per_ohm_m_s": {"a": {"300 K": [0.014, 0.14, 1.4, 13], "600 K": [0.013, 0.13, 1.3, 12], "900 K": [0.012, 0.12, 1.2, 11]}, "c": {"300 K": [0.011, 0.11, 1.0, 7.0], "600 K": [0.0075, 0.075, 0.73, 5.9], "900 K": [0.0058, 0.057, 0.57, 5.0]}}, "fermi_level_above_the_conduction_band_bottom_eV": {"300 K": [-0.13, -0.07, 0.0, 0.1], "600 K": [-0.32, -0.2, -0.08, 0.07], "900 K": [-0.53, -0.35, -0.17, 0.03]}, "conductivity_mass_in_electron_masses": {"300 K": [2.1, 2.1, 2.2, 2.5], "600 K": [2.5, 2.5, 2.5, 2.7], "900 K": [2.9, 2.9, 2.9, 3.1]}, "seebeck_mass_in_electron_masses": {"300 K": [3.1, 3.1, 3.1, 3.5], "600 K": [3.4, 3.4, 3.5, 3.6], "900 K": [3.4, 3.4, 3.4, 3.3]}, "highest_power_factor_over_relaxation_time_1e10_W_per_m_K2_s": {"300 K": 11, "600 K": 29, "900 K": 38}, "doping_at_that_power_factor_per_cm3": {"300 K": 1e+21, "600 K": 1e+21, "900 K": 1e+21}, "seebeck_coefficient_at_that_power_factor_microvolt_per_K": {"300 K": -98, "600 K": -169, "900 K": -205}, "with_a_coefficient_of_at_least_100_microvolt_per_K": {"highest_power_factor_over_relaxation_time_1e10_W_per_m_K2_s": {"300 K": 11}, "doping_at_that_power_factor_per_cm3": {"300 K": 9e+20}, "seebeck_coefficient_at_that_power_factor_microvolt_per_K": {"300 K": -101}}, "gap_of_these_bands_eV": 3.56}, "structure": {"origin_choice": 2, "cell": {"a": 6.645, "c": 4.889}, "sites": [["Li", "4d", 0.25, 0.25, 0.1701], ["Li", "8f", 0.537, 0.463, 0.25], ["W", "2a", 0.75, 0.25, 0.75], ["N", "8g", 0.25, 0.5087, 0.4499]], "relaxed_in": "r²SCAN", "starting_structure": "a calculated one from the Materials Project"}, "ground_state": {"method": "r²SCAN", "program": "dft", "energy_above_hull_meV_per_atom": 0, "magnetic_order": "none"}, "notes_on_the_results": {"notes": ["The bands have a gap of 3.56 eV, against a gap of 3.57 eV without spin–orbit coupling.", "Within 0.3 eV of their bottom, the conduction bands have minima at a point near k = (0, 0, 0.28) (2 valleys), at a point near k = (0.3, 0.3, 0) (4 valleys, 0.15 eV higher) and at M (one valley, 0.19 eV higher). Here k is in the reciprocal axes of the conventional cell. Valleys with a barrier of under 15 meV between them count as one.", "The highest power factor is sought among the dopings of 10¹⁷ to 10²¹ per cm³ that give the coefficient the carriers' own sign, and leave the Fermi level within 0.5 eV of the gap. At 300, 600 and 900 K it is still rising at one of those limits. At 300 K its coefficient is under 100 μV/K in size, so the carriers' own conduction of heat would leave a poor thermoelectric."]}, "run_times": {"this_property": ["r²SCAN+SOC single point with band energies, 2 runs (22 atoms, 48 k-points): 13 s (bands at 27 k-points) and 21 s (bands at 106 k-points) on 16 vCPUs (Intel Xeon).", "BoltzTraP2, band interpolation and Boltzmann transport (22 atoms, 14 bands, 101 irreducible k-points): 5 s on 4 vCPUs (Intel Xeon).", "BoltzTraP2, band interpolation and search for valleys (22 atoms, 14 bands, 101 irreducible k-points): 2 s on 4 vCPUs (Intel Xeon).", "Together these used 9.5 vCPU-minutes."]}}